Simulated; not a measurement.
{"formula": "Ca3ZnCoO6", "space_group": "C2/c", "property": "lattice thermal conductivity", "of": {"temperature_K": 300}, "method": {"name": "the phonons' Boltzmann equation with three-phonon, four-phonon and isotope scattering but none by spins, and wave-like tunnelling between branches, on forces from r²SCAN+U", "program": "The DFT code, phono3py 4.13 and FourPhonon 1.3, with our own scripts for the force constants", "known_error": "Our test against measurement left out runs that failed such a check."}, "notes": ["The crystal is taken as perfectly ordered, and any mixing of its elements on one kind of site, as in a solid solution, would usually lower the conductivity, and greatly if their masses differ widely.", "The forces are those of the antiferromagnetic state that was calculated, at 0 K. Heat that the spins carry is left out, and so is their scattering of phonons. That scattering would lower the lattice's part, above all where the spins are disordered. In our test at 300 K, MnF₂, MnO and MnTe, and NiO and Fe₂O₃ with a U, came out at 0.7 to 1.4 times their measured conductivities, but Cr₂O₃ at 3.4 times.", "An element's sites are numbered in the order in which the structure lists them.", "Wavevectors q are in the reciprocal axes of the conventional cell.", "The remaining notes are on the crystal's structure and ground state.", "The crystal's structure is within 0.1 Å of space group R-3c.", "In our tests on oxides, the gap in r²SCAN with a U missed measured ones by 0.5 eV on average, and was about as often too wide as too narrow.", "r²SCAN+U can choose the wrong magnetic order, or give one to a crystal that really has none.", "With a U, an order of the d orbitals can distort a crystal far more than it really does."], "caution": "Some of these results are doubtful; see the notes after them.", "structure": {"cell": {"a": 8.734, "b": 9.015, "c": 6.344, "beta": 92.37}, "sites": [["Ca", "4e", 0, 0.1152, 0.25], ["Ca", "8f", 0.1832, 0.4322, 0.3848], ["Zn", "4e", 0, 0.7474, 0.25], ["Co", "4c", 0.25, 0.25, 0], ["O", "8f", 0.0677, 0.3517, 0.0486], ["O", "8f", 0.1301, 0.0852, 0.9197], ["O", "8f", 0.2294, 0.3152, 0.7141]], "relaxed_in": "r²SCAN+U (U = 2.3 eV on Co)", "starting_structure": "a guess, made by putting other elements into another crystal's structure, and relaxing or resizing it with learned potentials"}, "values": {"conductivity_W_per_m_K": null}, "ground_state": {"method": "r²SCAN+U", "program": "dft", "energy_above_hull_meV_per_atom": 3, "magnetic_order": "antiferromagnetic"}, "notes_on_the_results": {"notes": ["Those differ slightly, which adds to the error of any difference between the runs, and can by itself fail a check.", "The conductivity isn't settled, since the fitted force constants miss the cubic forces by 25.3%, where the limit is 25%. That is a failure of the fit, which in a magnet or a metal can come of the electrons changing their state as the atoms move.", "The solution itself came to 4.01 W/(m K), as a mean over directions. That and the figures below may be far off, and count as no values. The force constants were fitted to the forces in 70 randomly displaced supercells, with Born charges found by perturbation theory with PBEsol+U, on the crystal as relaxed in that, with a U of 3.32 eV on Co.", "By direction, the solution came to 4.58 W/(m K) along a, 3.39 along b and 3.97 along c, and its principal values are 3.39, 3.40 and 5.23. The lowest lies along b.", "The heat capacity is 2.93 MJ/(m³ K). In displacements as large as classical thermal motion's, the cubic forces are 14% of the harmonic ones. The strongest bonds set that figure, which says little of a loosely held atom. Over all the modes, most of which carry little heat, the phonons' widths are on average 3.0% of their frequencies. Four-phonon collisions make 6% of the scattering of those that carry the heat.", "Half of the heat is carried by phonons below 79 cm⁻¹, and nine tenths below 254, in a spectrum that reaches 648. Half is carried by free paths of over 16 nm, in modes that hold 0.71% of the heat capacity. Half is carried by phonons that are faster than 3.7 km/s, and half by those that live longer than 3.8 ps. These medians follow whichever modes still carry the heat, so more scattering can raise them.", "By frequency, in steps of 50 cm⁻¹ from zero, the shares of the heat are 22, 42, 12, 9, 5, 3, 2, 1 and 1%, with 5% above 450. By branch, counted from the lowest at each wavevector, the first 6 carry 19, 30, 22, 1, 2 and 1%, and the other 60 together 25%.", "These are the 8 modes with the largest shares of the heat on this mesh of 250 wavevectors, each with its number of equivalent wavevectors, its frequency, speed and lifetime, and their joint share: branch 3 at q = (1/5, 0, 0), ×2, 58 cm⁻¹, 7.8 km/s, 11 ps, 4.4%; branch 3 at q = (0, 1/5, 0), ×2, 52 cm⁻¹, 6.8 km/s, 14 ps, 3.9%; branch 2 at q = (0, 0, 1/5), ×2, 47 cm⁻¹, 4.8 km/s, 14 ps, 3.1%; branch 2 at q = (1/5, 1/5, 0), ×4, 48 cm⁻¹, 4.5 km/s, 13 ps, 3.0%; branch 2 at q = (1/5, 0, 0), ×2, 33 cm⁻¹, 5.1 km/s, 18 ps, 3.0%; branch 2 at q = (0, 1/5, 1/5), ×4, 54 cm⁻¹, 5.0 km/s, 7.4 ps, 2.6%; branch 3 at q = (1/5, 1/5, 0), ×4, 71 cm⁻¹, 6.4 km/s, 4.9 ps, 2.3%; branch 3 at q = (0, 1/5, 1/5), ×4, 84 cm⁻¹, 5.8 km/s, 4.7 ps, 2.2%. The modes nearest Γ also stand for the longer waves that the mesh misses, so their shares, and those of the lowest frequencies, depend on the mesh.", "It would be 6% higher without four-phonon scattering, 1% higher with one isotope of each element, and 1% higher by relaxation times. Tunnelling between modes gives 19% of it, or 0.76 W/(m K), which is left out of the shares of the heat above. Our own correction for the longest sound waves, which phono3py's mesh samples poorly, gives 13% of the conductivity. In grains of 100 nm, whose walls scatter every phonon, it is 3.32 W/(m K), or 83% as much. That includes 0.76 W/(m K) of tunnelling, which was calculated again with the walls' scattering added to the modes' widths. Of the heat in those grains, tunnelling aside, half is carried below 90 cm⁻¹ and nine tenths below 298, and the lowest three branches carry 64%. With tunnelling, the conductivity within such a grain is 3.82 W/(m K) along a, 2.76 along b and 3.31 along c. Tunnelling isn't calculated again for the mean values without four-phonon scattering and with one isotope of each element, but is held at 0.76 W/(m K).", "By the fitted force constants, the lowest optical mode at Γ is 112 cm⁻¹, moving the atoms mostly along b, with 87% of its kinetic energy on Zn; and the lowest mode of the waves that double the cell, at q = (0, 0, 1/2), is 89 cm⁻¹, moving the atoms mostly along b, with 48% of its kinetic energy on Zn, 25% on Ca (16% on Ca2) and 18% on O. A mode can be low because its atoms are heavy, so these shares needn't show which atom is held most loosely.", "A separate calculation of its harmonic spectrum, by frozen waves, found no imaginary mode at its own wavevectors.", "The remaining notes are on the crystal's structure and ground state.", "The crystal's relaxation began in space group R-3c with 22 atoms in the primitive cell, and didn't keep that symmetry."]}, "run_times": {"this_property": ["Drawing of randomly displaced supercells: 3 s on 4 vCPUs (Intel Xeon).", "r²SCAN+U single point, 70 runs (spin-polarised): from 38 s (66 atoms, 2×2×2 k-mesh) to 12 min (110 atoms, 18 k-points) on 16 vCPUs (AMD EPYC), summing to 4.0 h.", "r²SCAN+U single point, with its SCF unconverged, 4 runs (spin-polarised): from 11 min (88 atoms, 2×2×2 k-mesh) to 31 min (110 atoms, 9 k-points) on 16 vCPUs (AMD EPYC), summing to 83 min.", "r²SCAN+U single point, 4 runs (spin-polarised): from 23 min (88 atoms, 2×2×2 k-mesh) to 57 min (110 atoms, 2×2×2 k-mesh) on 32 vCPUs, summing to 2.8 h.", "PBEsol+U single point, 4 runs (22 atoms, spin-polarised): from 14 s (24 k-points, light settings) to 29 s (36 k-points) on 4 vCPUs (AMD EPYC), summing to 81 s.", "PBEsol+U search for the lowest filling of the orbitals, 2 runs (22 atoms, 12 k-points, spin-polarised, light settings): 15 to 80 s each on 4 vCPUs (AMD EPYC).", "PBEsol+U relaxation, 2 runs (22 atoms, spin-polarised): 23 s (36 k-points, 7 steps) and 34 s (150 k-points, 2 steps) on 16 vCPUs (AMD EPYC).", "PBEsol+U single point with band energies, 2 runs (22 atoms, 150 k-points, spin-polarised): 21 s (bands at 53 k-points) and 39 s (bands at 222 k-points) on 16 vCPUs (AMD EPYC).", "PBEsol+U DFPT permittivity and Born charges with their ground state (22 atoms, 96 k-points, further k-points of its own for the field's response, spin-polarised): 6.6 min on 16 vCPUs (AMD EPYC).", "phono3py and FourPhonon, phonon Boltzmann transport with three-phonon scattering and randomly sampled four-phonon processes, after a fit of force constants to given forces (22 atoms, 250 three-phonon q-points): 5.5 min on 16 vCPUs (AMD EPYC).", "Together these used 180 vCPU-hours."]}}